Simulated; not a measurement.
{"film": "amorphous InGaZnO₄ of low density (4.75 g/cm³)", "defect": "one added H", "method": "Plane-wave PAW DFT in VASP 6.6.1, with the potentials In_d, Ga_d_GW, Zn, O and H, at 450 eV, in a periodic amorphous cell of about 72 metal atoms, made self-consistent at the one k-point (¼, ¼, ¼). Each run begins with a rough one in PBEsol, which in a charged cell gives a BRMIX warning, as it starts from neutral atoms. Every run is a single point at a structure that r²SCAN relaxed in our DFT code, in a cell that a learned potential had quenched. A defect's structure is a minimum from a search about one site. It needn't be the lowest there, nor its charge the stable one. The cell has one defect for about 100 O, and a uniform background cancels any charge. Its O are matched to the perfect film's by the least movement, which also names any vacant site, and a distance from the defect is from the nearest of that site and its H. r²SCAN and LAK are meta-GGAs, and HSE06 is a screened hybrid. A shift is a core electron's binding energy, as XPS sees it, less its element's mean in the perfect cell. An initial-state shift has no hole, and is that of the depth of r²SCAN's 1s level, for the metals too. A shift with the hole comes from the cost in total energy of taking an electron from one atom's O 1s, In 3d, Ga 2p or Zn 2p shell and out of the cell, while the valence electrons relax, without spin, and the atoms and the other core electrons are held. That cost less the 1s level's depth is set against its mean over eight O, or two atoms of that metal, drawn at random from the perfect cell, and the difference is added to the initial-state shift. A defect's cell is aligned with the perfect one on the levels of the half of the atoms that lie furthest from the defect. The atoms described are any hydroxyl's O, the nearest metal to any H on metal and, where electrons are trapped, the nearby metal or pair of metals whose spheres gain most s electrons in r²SCAN. Beside an H, those must also match the metals that hold the electrons in our DFT code. If that leaves no O or no metal, the most changed one is added, which is that within 4 Å whose 1s level the defect moves most, up or down. In, Ga and Zn count as bonded to O within 2.65, 2.35 and 2.5 Å, and to H within 2.45, 2.2 and 2.25, and H to O within 1.3.", "film's_making": "The film is modelled by 8 cubic, periodic and stoichiometric cells of 168 atoms, with no surface and no hydrogen of their own. A learned potential cooled each from a melt, at 10 K/ps from 1,900 to 700 K, in a swollen box that it then released, which left it less dense, with wider voids. r²SCAN relaxed the cells to zero pressure, though a cube keeps a shear stress of about 1 GPa, and aged them: it put a vacancy (neutral, and +2) or a proton at each O, or a hydride beside each metal atom, relaxed, undid that and relaxed again, and kept any form that was over 0.04 eV lower with no O–O or metal–metal bond. A wider search can still find lower ones. A sputtered or ALD film isn't made so, and its structure may differ.", "known_errors": "An initial-state shift can have the wrong sign beside a defect: in our first 450 or so defects, r²SCAN's hole added 0.4 to 1.0 eV at a hydroxyl, and took 0.3 to 1.0 eV from a metal with trapped electrons, 0.2 ± 0.1 from a hydride's metal and 0.1 ± 0.2 from an O beside a vacancy. Beside a charged defect that was alone, with no free carriers, the shifts would be roughly 0.2 eV higher for each positive charge and lower for each negative one, which can be 100% of them, and that isn't added. The few drawn atoms leave the zero of the shifts with a hole unsure by about 0.04 eV, or 8% of a shift of 0.5 eV. In five defects' cells, a cutoff of 600 eV or four k-points moved r²SCAN's shifts by at most 0.01 eV, or 2% of their mean size. Between gases, such shifts were within about 5% of those of PySCF with all electrons, though each metal had only two or three gases. No larger cell was tried, and no second code has repeated a film.", "lab_check": "Against hydroxyls' measured O 1s shifts in eight crystalline hydroxides and oxyhydroxides, r²SCAN's were 14% (0.16 eV) off on average, mostly too small, which passes our bar of 25%. LAK's and HSE06's were 12% off. In amorphous InGaZnO₄, ZnGa₂O₄ and ZnAl₂O₄, seven separations of O 1s from a metal's line, less the same in that metal's own oxide, were 92% (0.23 eV) off in r²SCAN, which misses that bar, though the sources themselves scatter by 0.1 to 0.3 eV. The shifts of metal–metal bonds in GaSe and InSe had the right sign and were 33% too small, but are too few for a test. No shift at a vacancy or a hydride was checked.", "series": "XPS shifts: added H atoms in amorphous InGaZnO₄ of low density (4.75 g/cm³)", "cell": {"name": "cell 3, site 135", "atoms_with_no_defect": "In24 Ga24 Zn24 O96", "side_Å": 13.65, "film's_density_g/cm³": 4.75}, "charge": "−1", "hydrogen_is": "a hydroxyl", "atoms_within_4_Å_of_the_defect_or_described_below,_by_their_numbers_in_this_cell,_xyz_in_Å": "H 168: 0.00 0.00 0.00; O 103: -0.15 -0.28 -0.93; O 135: -0.49 0.78 1.68; Zn 51: 0.74 -2.09 -0.89; O 128: 0.89 -2.05 1.11; In 0: -2.50 0.08 0.52; In 15: 0.34 1.31 -2.20; O 82: -0.02 2.71 -0.59; In 16: 0.66 2.49 1.36; O 153: -2.11 -1.98 0.95; Zn 56: -0.75 -2.19 2.23; O 86: 2.35 -1.59 -2.02; Ga 45: -0.06 0.52 3.44; O 122: 2.61 2.01 1.18; Zn 63: 3.19 1.45 -0.52; O 145: 2.48 1.37 -2.29; O 124: 3.83 -0.26 0.23; O 144: -0.17 -3.76 -1.21; Zn 60: -2.02 -3.39 -0.33; In 5: 3.31 0.28 2.23", "about_this_form": ["In r²SCAN this form's highest filled level lies over the conduction edge or within 0.3 eV of it, so in a larger cell the band may take its electrons.", "Its H is bonded as at charge +1, and metals nearby trap the two further electrons. Except in Ga-rich films with no In, such forms nearly always lie over their site's form at +1 in HSE06, even with the Fermi level at the conduction edge."], "atoms": [{"line": "O 1s of atom 103", "is": "a hydroxyl's O", "neighbours_(and_how_many_O_each_metal_has)": "Zn at 2.02 Å (4 O), In at 2.09 Å (5 O); H at 0.982 Å", "from_the_defect_Å": 0.98, "in_the_perfect_film": "Zn at 1.95 Å (4 O), In at 2.00 Å (4 O), In at 2.06 Å (5 O)", "moved_from_there_Å": 0.67, "initial-state_shift_in_r²SCAN_eV": 0.54, "of_which_the_change_from_the_perfect_film_eV": 0.49, "shift_with_the_hole_eV": {"r²SCAN": 1.08, "LAK": 1.2, "HSE06": 1.05}}, {"line": "In 3d of atom 0", "is": "a metal with a share of the trapped electrons", "neighbours": "O at 2.13 and 2.42 Å; nearest metal Zn at 3.34 Å", "from_the_defect_Å": 2.55, "in_the_perfect_film": "O at 2.00, 2.06, 2.07 and 2.08 Å; nearest metal Zn at 2.79 Å", "moved_from_there_Å": 2.19, "s_electrons_gained_in_r²SCAN": 0.37, "initial-state_shift_in_r²SCAN_eV": -0.28, "of_which_the_change_from_the_perfect_film_eV": -0.14, "shift_with_the_hole_eV": {"r²SCAN": -0.56, "LAK": -0.48, "HSE06": -0.66}}], "other_atoms_within_4_Å": {"columns": "the atom (and its neighbours), its distance from the defect in Å, its initial-state shift in r²SCAN, and the change in that from the perfect film, in eV", "rows": ["O 135 (In2Ga) 1.91 -0.31 -0.42", "Zn 51 (4 O) 2.38 -0.31 -0.34", "O 128 (GaZn2, was InGaZn) 2.50 -0.53 0.09", "In 15 (5 O) 2.58 0.35 0.09", "O 82 (In2Ga) 2.77 0.12 -0.06", "In 16 (4 O) 2.91 -0.22 -0.14", "O 153 (InZn2) 3.04 -0.98 -0.39", "Zn 56 (4 O) 3.22 -0.48 -0.32", "O 86 (InGaZn) 3.48 -0.20 -0.06", "Ga 45 (4 O) 3.48 -0.38 -0.14", "O 122 (In2Zn) 3.50 -0.35 0.03", "Zn 63 (4 O) 3.54 -0.24 -0.04", "O 145 (In2GaZn) 3.64 0.29 -0.05", "O 124 (In3Zn, was In2Zn) 3.85 -0.41 0.18", "O 144 (InZn3) 3.95 -0.77 -0.02", "Zn 60 (4 O) 3.96 -0.69 -0.06", "In 5 (5 O) 4.00 -0.03 0.13"]}, "initial-state_shifts_in_r²SCAN_of_the_cell's_95_O_other_than_a_hydroxyl's": {"mean_change_from_the_perfect_film_of_the_9_within_4_Å_eV": -0.08, "greatest_eV": {"here": 1.0, "at_the_same_sites_in_the_perfect_film": 0.85}, "number_over_+0.8_eV": {"here": 1, "at_the_same_sites_in_the_perfect_film": 1}}, "rough_addition_to_the_shifts_beside_the_defect_if_it_were_alone,_with_no_background_or_free_carriers,_as_a_point_charge_in_the_film's_calculated_static_permittivity_eV": -0.31, "mean_seconds_for_one_hole_on_16_vCPUs,_with_the_last_two_starting_from_r²SCAN's_orbitals": {"the start in PBEsol": 242, "r²SCAN": 406, "LAK": 440, "HSE06": 2102}, "run_times": ["r²SCAN ground state, with core levels and field gradients, in VASP, 2 runs (168 to 169 atoms): 928 to 941 s each on 16 vCPUs (Intel Xeon).", "single points with a core hole in r²SCAN, then LAK, then HSE06, in VASP, 2 runs (169 atoms): 2,783 to 3,600 s each on 16 vCPUs (AMD EPYC).", "LAK ground state, with core levels and field gradients, in VASP (169 atoms): 1,074 s on 16 vCPUs (AMD EPYC).", "HSE06 ground state, with core levels and field gradients, in VASP (169 atoms): 2,732 s on 16 vCPUs (AMD EPYC)."]}